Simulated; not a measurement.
{"formula": "Sc3Zr2In3", "space_group": "Immm", "property": "a calculation that gave no result", "of": {"calculation": "magnetocrystalline anisotropy", "settings": {"functional": "r2SCAN", "self-consistent": false}}, "method": {"name": "magnetocrystalline anisotropy, for the crystal as relaxed in r²SCAN", "program": "dft"}, "caution": "The crystal's structure or ground state is in some doubt; see the notes after the results.", "structure": {"cell": {"a": 4.297, "b": 4.457, "c": 18.841}, "sites": [["Sc", "2a", 0, 0, 0], ["Sc", "4j", 0.5, 0, 0.3787], ["Zr", "4i", 0, 0, 0.2454], ["In", "2c", 0.5, 0.5, 0], ["In", "4j", 0.5, 0, 0.1279]], "relaxed_in": "r²SCAN", "starting_structure": "a calculated one from the Alexandria database"}, "ground_state": {"method": "r²SCAN", "program": "dft", "energy_above_hull_meV_per_atom": 21, "magnetic_order": "antiferromagnetic", "kind_of_order_is_decided_in_this_method": false}, "notes_on_the_results": {"notes": ["The anisotropy is not settled, since the spins' response to spin–orbit coupling could not be solved.", "The remaining notes are on the crystal's structure and ground state.", "The magnetic order is undecided, since the lowest states are too close to rank with confidence. DFT often gives a metal weak moments that the real one lacks, so this one's may not be real."]}, "run_times": {"this_calculation": ["r²SCAN single point with force-theorem magnetic anisotropy, stopped by an error (16 atoms, 120 k-points, spin-polarised): 78 s on 16 vCPUs (AMD EPYC)."]}}